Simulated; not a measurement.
{"formula": "KHf2(PO4)3", "space_group": "R-3c", "property": "relaxed structure and formation energy", "method": {"name": "r²SCAN", "program": "dft", "known_error": "On oxides and halides in our tests, it missed measured formation enthalpies by 0.07 eV per atom and volumes by 1% on average. Its competing phases and elements may have used any of our builds. Put on one zero, their energies agreed within 0.13 meV per atom in nine of ten, but about one magnetic run in fifty ended in another state."}, "notes": ["A learned potential took the relaxation's first steps, and DFT finished it. No distortion of lower symmetry was looked for, except any that an order of spins or orbitals brings, so the crystal may be unstable against one.", "The values with spin–orbit coupling rest on a further run, with no atom moved. All the others leave it out.", "The hull is built from a list of measured and predicted phases of these elements, in the same method. Most of those were relaxed by a learned potential and then loosely by DFT, which in a few left the potential's cell as it was.", "In our tests the cohesive energies of 22 transition metals missed by 0.4 eV per atom on average, and a compound carries its elements' errors in proportion.", "A label such as O1 counts that element's sites, in the structure's order.", "The formation energy is relative to bcc K, hcp Hf, black P (measured enthalpies usually start from red P or else from white P, which lies higher) and O₂ molecules.", "Our list of phases has no other structure of this formula, so none was compared.", "The gap in r²SCAN is typically 20 to 30% too narrow, by our tests."], "structure": {"cell": {"a": 8.73, "c": 23.877}, "sites": [["K", "6b", 0, 0, 0], ["Hf", "12c", 0, 0, 0.1494], ["P", "18e", 0.287, 0, 0.25], ["O", "36f", 0.0258, 0.1982, 0.9041], ["O", "36f", 0.0431, 0.2103, 0.1987]], "relaxed_in": "r²SCAN", "before_relaxation": {"source": "a calculated one from the Materials Cloud three-dimensional crystals database, as copied in the data set Massive Atomic Diversity", "space_group": "R-3c", "cell": {"a": 8.739, "c": 23.771}, "sites": [["K", "6b", 0, 0, 0], ["Hf", "12c", 0, 0, 0.1488], ["P", "18e", 0.2866, 0, 0.25], ["O", "36f", 0.0261, 0.1971, 0.9046], ["O", "36f", 0.0414, 0.2085, 0.1979]]}}, "values": {"formation_energy_eV_per_atom": -3.001, "energy_above_hull_meV_per_atom": 0, "cohesive_energy_eV_per_atom": 6.21, "band_gap_eV": 5.8, "gap_is_direct": false, "least_direct_gap_eV": 5.82, "density_g_per_cm3": 4.3, "volume_Å3_per_atom": 14.59, "magnetic_order": "none", "formation_energy_with_spin_orbit_eV_per_atom": -2.999, "band_gap_with_spin_orbit_eV": 5.76, "least_direct_gap_with_spin_orbit_eV": 5.78, "dimensions_of_bonding": 3, "is_polar": false, "nearest_neighbours_Å": {"P–O": 1.53, "Hf–O": 2.05, "K–O": 2.81}, "neighbours": {"K": "12 O (6 at 2.81 and 6 at 3.58 Å) and 2 Hf at 3.57 Å [6 more O at 4.22 Å]", "Hf": "6 O (3 at 2.05 and 3 at 2.07 Å) [HfO₆ octahedron, angles 86 to 94°]", "P": "4 O at 1.53 Å", "O1": "1 P at 1.53 Å, 1 Hf at 2.07 Å (P–O–Hf 153°) and 1 K at 2.81 Å", "O2": "1 P at 1.53 Å, 1 Hf at 2.05 Å (P–O–Hf 151°) and 1 K at 3.58 Å"}, "shortest_distances_of_other_pairs_Å": {"K–P": 3.71}, "lowest_mixture_of_other_formulas": [{"formula": "Hf2O(PO4)2", "space_group": "C2/m", "share_of_atoms": 0.361, "formation_energy_eV_per_atom": -3.12, "structure_is_from": "the Materials Project"}, {"formula": "K2Hf(PO4)2", "space_group": "P-3", "share_of_atoms": 0.361, "formation_energy_eV_per_atom": -2.84, "structure_is_from": "OQMD"}, {"formula": "HfP2O7", "space_group": "P2_1/c", "share_of_atoms": 0.278, "formation_energy_eV_per_atom": -2.886, "structure_is_from": "the Materials Project"}], "energy_above_that_mixture_meV_per_atom": -47}, "measured": ["Measured: density 4.4 g/cm³ (single crystal, directly measured density).", "Measured: density 4.39 g/cm³ (single crystal, X-ray density, X-ray diffraction)."], "notes_on_the_results": {"notes": ["Through its 6 O, Hf shares corners with 6 P. Through its 4 O, P shares corners with 4 Hf. That count leaves out K.", "The relaxed crystal is itself among the listed phases, one built by analogy with a form of KSn₂P₃O₁₂.", "No moments survive from a start with parallel spins.", "The band gap is indirect, from Γ to a point near k = (0, 0, 0.83). At their nearest, the two edges' k-points lie 0.22 Å⁻¹ apart. The least direct gap lies at a point near k = (0, 0, 0.69). Here k is in the reciprocal axes of the conventional cell."]}, "run_times": {"relaxation_and_ground_state": ["The learned potential PET-MAD, first guess at the structure, which DFT may not use (36 atoms): 13 s on 4 vCPUs (Intel Xeon).", "r²SCAN single point, 3 runs (36 atoms): from 8 s (16 k-points) to 40 s (108 k-points) on 4 vCPUs, summing to 68 s.", "r²SCAN relaxation (36 atoms, 25 k-points, 4 steps): 26 s on 4 vCPUs (Intel Xeon 6975P-C).", "r²SCAN single point with band energies, 2 runs (36 atoms, 25 k-points): 16 s (bands at 11 k-points) and 29 s (bands at 29 k-points) on 4 vCPUs (AMD EPYC 9R45).", "r²SCAN+SOC single point with band energies (36 atoms, 16 k-points, bands at 9 k-points): 27 s on 16 vCPUs (Intel Xeon).", "Together these used 17 vCPU-minutes."]}}